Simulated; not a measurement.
{"formula": "ZrNi", "space_group": "Cmcm", "property": "relaxed structure and ground state", "method": {"name": "optB88-vdW", "program": "VASP 6.6.1", "in_general": "The crystal is relaxed with density functional theory in VASP, a plane-wave PAW code, using optB88-vdW, a nonlocal van der Waals functional, with spin. DFT starts from a learned potential's guess (PET-MAD or PET-OMat) where that lies near the starting structure, and from the starting structure too where the guess goes far. A few collinear magnetic orders are tried wherever a moment survives, and the relaxation keeps the starting symmetry unless such an order lowers it. All this is at 0 K, for perfectly ordered crystals, without zero-point energy, spin–orbit coupling or a Hubbard U. VASP gives the energies, forces and stresses, and our own optimiser moves the atoms and the cell, with the stress corrected for the finite cutoff."}, "values": {"volume_Å3_per_atom": 16.68, "density_g_per_cm3": 7.46, "formation_energy_eV_per_atom": -0.519, "band_gap_eV": 0.0, "magnetic_order": "none"}, "structure": {"cell": {"a": 3.307, "b": 9.964, "c": 4.048}, "sites": [["Zr", "4c", 0, 0.1388, 0.25], ["Ni", "4c", 0, 0.4155, 0.25]], "relaxed_in": "optB88-vdW", "starting_structure": "a measured one from the Crystallography Open Database", "before_relaxation": {"space_group": "Cmcm", "cell": {"a": 3.268, "b": 9.937, "c": 4.101}, "sites": [["Zr", "4c", 0, 0.1391, 0.25], ["Ni", "4c", 0, 0.4183, 0.25]]}}, "measured": ["Measured at an unlisted temperature: a = 3.268 Å, b = 9.937 Å and c = 4.101 Å (Kirkpatrick et al., Acta Crystallographica 15, 252, 1962; COD 2310219). The relaxed volume is 0.2% larger. In the measured cell, the relaxed fractional coordinates put every atom within 0.03 Å of its measured place."], "notes_on_the_results": {"notes": ["Relaxed ZrNi: space group Cmcm, 4 atoms in the primitive cell, 16.68 Å³ per atom, 7.46 g/cm³", "Neighbours: Zr has 7 Ni (4 at 2.67, 1 at 2.76 and 2 at 2.77 Å) and 8 Zr (2 at 3.31 and 6 at 3.43 Å). Ni has 2 Ni at 2.63 Å and 7 Zr (4 at 2.67, 1 at 2.76 and 2 at 2.77 Å).", "Formation energy: −0.519 eV per atom, from hcp Zr (space group P6_3/mmc) and ferromagnetic fcc Ni (space group Fm-3m).", "Magnetism: no moments. No lower state came from starting with parallel or opposed spins.", "Band gap (optB88-vdW): none, so it is a metal. The density of states at the Fermi level, averaged over about 0.1 eV, is 0.62 per eV per atom."]}, "run_times": {"this_calculation": ["VASP, optB88-vdW single point, 11 runs (light settings): from 29 s (4 atoms, 420 k-points, spin-polarised) to 3.5 min (8 atoms, 192 k-points, spin-polarised) on 16 vCPUs, summing to 16 min.", "The learned potential PET-OMat, finite-difference Hessian to precondition DFT's relaxation, 2 runs (4 atoms): 12 s each on 4 vCPUs (Intel Xeon).", "VASP, optB88-vdW relaxation, 2 runs (4 atoms): 2.3 min (270 k-points, 4 steps) and 8.0 min (1,600 k-points, 5 steps) on 16 vCPUs.", "VASP, optB88-vdW single point with band energies (4 atoms, 648 k-points, bands at 261 k-points): 98 s on 16 vCPUs (AMD EPYC).", "Together these used 7.5 vCPU-hours."]}}